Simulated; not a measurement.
{"formula": "AgCd2GaSe2S2", "space_group": "Cm", "property": "effective masses", "method": {"name": "r²SCAN+rVV10 without spin–orbit coupling or phonons, as the bare bands' conductivity masses, averaged over each edge's carriers at 300 K", "program": "The DFT code and BoltzTraP2 26.3.1"}, "notes": ["A carrier's mass is the harmonic mean over directions.", "The distance to the next band is the least at one k-point, among the states within 0.1 eV of the edge.", "The remaining notes are on the crystal's structure and ground state.", "r²SCAN+rVV10 puts Cu's and Ag's filled d levels too high, so such a compound's gap is typically 0.6 to 1.1 eV too narrow, and can close."], "caution": "Some of these results are doubtful; see the notes after them.", "values": {"electron_mass_mₑ": 0.16, "electron_masses_by_direction_mₑ": {"along b": 0.11, "at 5° from c": 0.17, "at 5° from the normal to the bc plane": 0.24}, "electron_density_of_states_mass_mₑ": 0.15, "effective_density_of_conduction_states_at_300_K_per_cm3": 1.5e+18, "conduction_bottom_at": "Γ", "distance_to_the_next_conduction_band_eV": 1.56, "hole_mass_mₑ": 0.56, "hole_masses_by_direction_mₑ": {"along b": 0.22, "at 9° from c": 2.0, "at 9° from the normal to the bc plane": 3.6}, "hole_density_of_states_mass_mₑ": 1.0, "effective_density_of_valence_states_at_300_K_per_cm3": 2.6e+19, "valence_top_at": "Γ", "distance_to_the_next_valence_band_eV": 0.3}, "structure": {"cell": {"a": 14.988, "b": 4.046, "c": 7.223, "beta": 115.86}, "sites": [["Ag", "2a", 0, 0, 0], ["Cd", "2a", 0.2117, 0, 0.882], ["Cd", "2a", 0.7344, 0, 0.4397], ["Ga", "2a", 0.4801, 0, 0.4591], ["Se", "2a", 0.3009, 0, 0.2993], ["Se", "2a", 0.8032, 0, 0.8294], ["S", "2a", 0.024, 0, 0.6654], ["S", "2a", 0.5487, 0, 0.2384]], "relaxed_in": "r²SCAN+rVV10", "starting_structure": "a calculated one from the Alexandria database"}, "ground_state": {"method": "r²SCAN+rVV10", "program": "dft", "energy_above_hull_meV_per_atom": 84, "magnetic_order": "none"}, "notes_on_the_results": {"notes": ["The gap of these bands, 0.40 eV, is well under HSE06's with spin–orbit coupling, 0.96, so a light band's mass is probably too light.", "The remaining notes are on the crystal's structure and ground state.", "Learned potentials relaxed some other structures of this formula and put them higher, and DFT didn't calculate them, so one may still be lower."], "on_the_method": {"known_error": "These bands' gap is far from HSE06's, which our tests don't cover, and a light band's mass can then be off by a factor of two or more."}}, "run_times": {"this_property": ["r²SCAN+rVV10 single point with band energies, 5 runs (8 atoms, 135 k-points): from 10 s (bands at 85 k-points) to 17 s (bands at 320 k-points) on 16 vCPUs (AMD EPYC), summing to 70 s.", "r²SCAN+rVV10 single point with band energies (8 atoms, 135 k-points, bands at 5 k-points): 13 s on 4 vCPUs (AMD EPYC).", "BoltzTraP2, band interpolation and Boltzmann transport (8 atoms, 4 bands, 486 irreducible k-points): 30 s on 4 vCPUs (AMD EPYC).", "Together these used 22 vCPU-minutes."]}}